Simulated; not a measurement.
{"formula": "Ti5NiGa4", "space_group": "P4/mmm", "property": "relaxed structure and formation energy", "method": {"name": "r²SCAN", "program": "dft", "known_error": "On magnetic metals in our tests, it missed measured formation enthalpies by 0.08 eV per atom and volumes by 2% on average. Its competing phases and elements may have used any of our builds. Put on one zero, their energies agreed within 0.13 meV per atom in nine of ten, but about one magnetic run in fifty ended in another state."}, "notes": ["A learned potential took the relaxation's first steps, and DFT finished it. No distortion of lower symmetry was looked for, except any that an order of spins or orbitals brings, so the crystal may be unstable against one.", "The hull is built from a list of measured and predicted phases of these elements, in the same method. Most of those were relaxed by a learned potential and then loosely by DFT, which in a few left the potential's cell as it was.", "In our tests the cohesive energies of 22 transition metals missed by 0.4 eV per atom on average, and a compound carries its elements' errors in proportion.", "The states at the Fermi level are averaged over about 0.1 eV.", "A label such as Ti1 counts that element's sites, in the structure's order.", "The formation energy is relative to ω-Ti (lower in r²SCAN than its usual form), ferromagnetic fcc Ni and α-Ga.", "Our list of phases has no other structure of this formula, so none was compared."], "caution": "Some of these results are doubtful; see the notes after them.", "structure": {"cell": {"a": 2.785, "c": 19.37}, "sites": [["Ti", "1a", 0, 0, 0], ["Ti", "2g", 0, 0, 0.2047], ["Ti", "2g", 0, 0, 0.411], ["Ni", "1d", 0.5, 0.5, 0.5], ["Ga", "2h", 0.5, 0.5, 0.1024], ["Ga", "2h", 0.5, 0.5, 0.3072]], "relaxed_in": "r²SCAN", "before_relaxation": {"source": "a calculated one from the Alexandria database", "space_group": "P4/mmm", "cell": {"a": 2.811, "c": 19.348}, "sites": [["Ti", "1a", 0, 0, 0], ["Ti", "2g", 0, 0, 0.2059], ["Ti", "2g", 0, 0, 0.4113], ["Ni", "1d", 0.5, 0.5, 0.5], ["Ga", "2h", 0.5, 0.5, 0.1031], ["Ga", "2h", 0.5, 0.5, 0.3089]]}}, "values": {"formation_energy_eV_per_atom": -0.487, "energy_above_hull_meV_per_atom": 49, "cohesive_energy_eV_per_atom": 4.43, "band_gap_eV": 0.0, "states_at_fermi_level_per_eV_per_atom": 0.68, "unenhanced_sommerfeld_coefficient_mJ_per_K2_per_mol_of_atoms": 1.59, "density_g_per_cm3": 6.38, "volume_Å3_per_atom": 15.02, "magnetic_order": "ferromagnetic", "kind_of_order_is_decided_in_this_method": false, "net_moment_μB_per_formula_unit": 1.42, "dimensions_of_bonding": 3, "is_polar": false, "nearest_neighbours_Å": {"Ti–Ni": 2.62, "Ga–Ga": 2.78, "Ti–Ti": 2.78}, "neighbours": {"Ti1": "4 Ti at 2.78 Å and 8 Ga at 2.80 Å [cuboctahedron]", "Ti2": "4 Ti at 2.78 Å and 8 Ga (4 at 2.79 and 4 at 2.80 Å) [cuboctahedron]", "Ti3": "4 Ni at 2.62 Å, 4 Ti at 2.78 Å and 4 Ga at 2.81 Å [cuboctahedron]", "Ni": "8 Ti at 2.62 Å and 4 Ni at 2.78 Å [cuboctahedron]", "Ga1": "4 Ga at 2.78 Å and 8 Ti (4 at 2.79 and 4 at 2.80 Å) [cuboctahedron]", "Ga2": "4 Ga at 2.78 Å and 8 Ti (4 at 2.80 and 4 at 2.81 Å) [cuboctahedron]"}, "shortest_distances_of_other_pairs_Å": {"Ni–Ga": 3.73}, "lowest_mixture_of_other_formulas": [{"formula": "Ti5Ga3", "space_group": "I4/mcm", "share_of_atoms": 0.4, "formation_energy_eV_per_atom": -0.507, "structure_is_from": "the Materials Project"}, {"formula": "TiGa", "space_group": "P4/mmm", "share_of_atoms": 0.3, "formation_energy_eV_per_atom": -0.527, "structure_is_from": "the Materials Project"}, {"formula": "TiNiGa", "space_group": "P-62m", "share_of_atoms": 0.3, "formation_energy_eV_per_atom": -0.58, "structure_is_from": "the Materials Project"}], "energy_above_that_mixture_meV_per_atom": 49}, "notes_on_the_results": {"notes": ["Another state ties with parallel spins, which are shown by convention.", "The relaxed crystal is itself among the listed phases, one from Alexandria.", "The magnetic order is undecided, since the lowest states are too close to rank with confidence. DFT often gives a metal weak moments that the real one lacks, so this one's may not be real."]}, "run_times": {"relaxation_and_ground_state": ["The learned potential PET-OMat, first guess at the structure, which DFT may not use (10 atoms): 7 s on 4 vCPUs (Intel Xeon).", "r²SCAN single point, 8 runs (10 atoms): from 10 s (242 k-points, light settings) to 28 s (242 k-points, spin-polarised, light settings) on 4 vCPUs (AMD EPYC), summing to 2.2 min.", "r²SCAN single point, 8 runs (spin-polarised): from 13 s (20 atoms, 162 k-points, light settings) to 46 s (40 atoms, 64 k-points, light settings) on 16 vCPUs (AMD EPYC), summing to 3.6 min.", "r²SCAN relaxation, 3 runs (spin-polarised): from 14 s (10 atoms, 242 k-points, 6 steps) to 42 s (20 atoms, 338 k-points, 4 steps) on 16 vCPUs (AMD EPYC), summing to 84 s.", "r²SCAN single point, 6 runs (20 atoms, spin-polarised, light settings): from 38 s (128 k-points) to 2.4 min (121 k-points) on 16 vCPUs (AMD EPYC), summing to 10 min.", "r²SCAN single point with band energies (10 atoms, 676 k-points, bands at 167 k-points, spin-polarised): 29 s on 16 vCPUs (AMD EPYC).", "Together these used 4.3 vCPU-hours."]}}